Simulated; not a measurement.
{"formula": "PdGeS", "space_group": "Pca2_1", "property": "Seebeck coefficient against doping and temperature", "of": {"carriers": "holes"}, "method": {"name": "Boltzmann equation at a constant relaxation time, on r²SCAN's bands with spin–orbit coupling", "program": "The DFT code and BoltzTraP2 26.3.1", "known_error": "In our tests on 18 doped crystals with gaps under 1 eV in r²SCAN, it missed 76 measured coefficients by 24 μV/K in the median, and nine in ten by under 100."}, "notes": ["The undoped values hang on the gap, and the coefficient above all on the assumption that electrons and holes have the same relaxation time. At 300 K they hold only for a perfect crystal, since a real one's defects can outnumber so few carriers.", "Each mass is that of one parabolic band with as many holes and the same conductivity or Seebeck coefficient. Those are of the holes alone, and count the undoped crystal's own among them.", "The values without an axis are for grains of all orientations side by side.", "While one sign of carrier conducts, the coefficient depends on how the relaxation time changes with energy, and not on its length. The second set of values has scattering in proportion to the density of states, which in doped crystals missed measurements by more, nearly always falling short, and sometimes had the wrong sign.", "Doping only moves the Fermi level in the static crystal's bands, which is crude at 10²¹ per cm³. Phonon drag and polarons are left out, and whether the crystal can be so doped or so heated isn't calculated."], "caution": "Some of these results are doubtful; see the notes after them.", "structure": {"cell": {"a": 5.909, "b": 5.969, "c": 5.872}, "sites": [["Pd", "4a", 0.0041, 0.2496, 0], ["Ge", "4a", 0.1089, 0.367, 0.3905], ["S", "4a", 0.1153, 0.8616, 0.1113]], "relaxed_in": "r²SCAN", "starting_structure": "a calculated one, made by putting other elements into a structure from the Materials Project or the Crystallography Open Database and relaxing it with the learned potential PET-OMat"}, "values": {"net_doping_per_cm3": [1e+18, 1e+19, 1e+20, 1e+21], "seebeck_coefficient_microvolt_per_K": {"300 K": [491, 318, 139, 66], "600 K": [-88, 226, 237, 112], "900 K": [-87, -30, 241, 147]}, "seebeck_coefficient_with_scattering_by_density_of_states_microvolt_per_K": {"300 K": [354, 270, 99, -15], "600 K": [-236, -77, 149, 13], "900 K": [-167, -162, 29, 47]}, "seebeck_coefficient_by_axis_microvolt_per_K": {"a": {"300 K": [489, 314, 136, 53], "600 K": [-91, 218, 225, 101], "900 K": [-93, -39, 228, 142]}, "b": {"300 K": [502, 320, 142, 67], "600 K": [21, 294, 241, 112], "900 K": [-3, 60, 265, 144]}, "c": {"300 K": [476, 321, 140, 78], "600 K": [-183, 141, 247, 122], "900 K": [-155, -109, 219, 157]}}, "conductivity_over_relaxation_time_1e18_per_ohm_m_s": {"300 K": [0.062, 0.6, 5.7, 42], "600 K": [0.63, 0.73, 4.9, 37], "900 K": [2.8, 2.6, 4.6, 33]}, "conductivity_over_relaxation_time_by_axis_1e18_per_ohm_m_s": {"a": {"300 K": [0.07, 0.68, 6.3, 39], "600 K": [0.67, 0.78, 5.2, 35], "900 K": [2.9, 2.8, 4.6, 31]}, "b": {"300 K": [0.074, 0.72, 6.9, 53], "600 K": [0.57, 0.83, 6.2, 48], "900 K": [2.6, 2.6, 5.6, 42]}, "c": {"300 K": [0.041, 0.39, 3.8, 33], "600 K": [0.64, 0.58, 3.5, 30], "900 K": [2.9, 2.6, 3.6, 26]}}, "undoped_seebeck_coefficient_microvolt_per_K": {"300 K": -228, "600 K": -129, "900 K": -93}, "undoped_seebeck_coefficient_with_scattering_by_density_of_states_microvolt_per_K": {"300 K": -439, "600 K": -240, "900 K": -167}, "undoped_seebeck_coefficient_by_axis_microvolt_per_K": {"a": {"300 K": -213, "600 K": -131, "900 K": -99}, "b": {"300 K": -85, "600 K": -28, "900 K": -10}, "c": {"300 K": -363, "600 K": -212, "900 K": -159}}, "undoped_conductivity_over_relaxation_time_1e18_per_ohm_m_s": {"300 K": 0.018, "600 K": 0.66, "900 K": 2.8}, "undoped_conductivity_over_relaxation_time_by_axis_1e18_per_ohm_m_s": {"a": {"300 K": 0.02, "600 K": 0.71, "900 K": 2.9}, "b": {"300 K": 0.016, "600 K": 0.58, "900 K": 2.6}, "c": {"300 K": 0.019, "600 K": 0.69, "900 K": 2.9}}, "undoped_carriers_of_each_sign_per_cm3": {"300 K": 8.2e+16, "600 K": 3.6e+18, "900 K": 2e+19}, "fermi_level_below_the_valence_band_top_eV": {"300 K": [-0.09, -0.03, 0.05, 0.23], "600 K": [-0.17, -0.11, 0.01, 0.2], "900 K": [-0.19, -0.17, -0.06, 0.16]}, "conductivity_mass_in_electron_masses": {"300 K": [0.47, 0.47, 0.5, 0.67], "600 K": [0.55, 0.55, 0.57, 0.75], "900 K": [0.68, 0.68, 0.7, 0.86]}, "seebeck_mass_in_electron_masses": {"300 K": [1.2, 1.2, 1.2, 2.2], "600 K": [1.4, 1.4, 1.4, 2.1], "900 K": [1.7, 1.7, 1.7, 2.0]}, "highest_power_factor_over_relaxation_time_1e10_W_per_m_K2_s": {"300 K": 18, "600 K": 46, "900 K": 71}, "doping_at_that_power_factor_per_cm3": {"300 K": 1e+21, "600 K": 1e+21, "900 K": 1e+21}, "seebeck_coefficient_at_that_power_factor_microvolt_per_K": {"300 K": 66, "600 K": 112, "900 K": 147}, "with_a_coefficient_of_at_least_100_microvolt_per_K": {"highest_power_factor_over_relaxation_time_1e10_W_per_m_K2_s": {"300 K": 11}, "doping_at_that_power_factor_per_cm3": {"300 K": 1e+20}, "seebeck_coefficient_at_that_power_factor_microvolt_per_K": {"300 K": 137}}, "gap_of_these_bands_eV": 0.26}, "ground_state": {"method": "r²SCAN", "program": "dft", "energy_above_hull_meV_per_atom": 0, "magnetic_order": "none"}, "notes_on_the_results": {"notes": ["The undoped crystal's own electrons and holes change the coefficient by 10 μV/K or more up to 10¹⁸ per cm³ at 300 K, up to 10¹⁹ at 600 K and up to 10²⁰ at 900 K, and the second set's often at heavier doping and lower temperature too. Those values, of which some even have their sign reversed, hang on the gap, and on giving electrons and holes the same relaxation time. r²SCAN usually makes a gap too narrow. HSE06 gives these bands a gap of 0.46 eV.", "The bands have a gap of 0.26 eV, against a gap of 0.27 eV without spin–orbit coupling.", "Within 0.3 eV of their top, the valence bands have maxima at a point near k = (0.42, 0.38, 0) (4 valleys), at the zone-boundary point k = (0.5, 0.5, 0) (one valley, 0.06 eV lower), at a point near k = (0.4, 0, 0.37) (4 valleys, 0.17 eV lower) and at a point near k = (0, 0.4, 0.3) (4 valleys, 0.18 eV lower). Here k is in the reciprocal axes of the conventional cell. Valleys with a barrier of under 15 meV between them count as one. Where two bands cross, the interpolation can make the crossing look like a valley.", "The sums count the calculated bands' states within 1.2 eV of the band edges, with BoltzTraP2's limit on the Fermi function's argument (fd._FD_XMAX) set to 60. For the second set, our script finds the mean squared velocity at each energy in bins of 0.005 meV, on up to eight randomly shifted k-meshes.", "BoltzTraP2 interpolated the bands from 577 k-points that symmetry leaves distinct, and misses further points near the edges by about 2 meV. As a check, the sums were repeated with those further points in the interpolation, and on a coarser mesh of the interpolated bands, each time with other random shifts. That changes the given tables of Seebeck coefficients and conductivities by 1% or less, with a coefficient's size taken as at least 86 μV/K and at most 500.", "The highest power factor is sought among the dopings of 10¹⁷ to 10²¹ per cm³ that give the coefficient the carriers' own sign, and leave the Fermi level within 0.5 eV of the gap. At 300, 600 and 900 K it is still rising at one of those limits. At 300 K its coefficient is under 100 μV/K in size, so the carriers' own conduction of heat would leave a poor thermoelectric.", "The remaining notes are on the crystal's structure and ground state.", "In r²SCAN, a gap as narrow as this crystal's is often half the real one, or less."]}, "run_times": {"this_property": ["r²SCAN+SOC single point with band energies, 4 runs (12 atoms, 96 k-points): from 30 s (bands at 45 k-points) to 1.9 min (bands at 246 k-points) on 16 vCPUs (AMD EPYC), summing to 4.6 min.", "BoltzTraP2, band interpolation and Boltzmann transport, 3 runs (12 atoms, 24 bands): from 81 s (617 irreducible k-points) to 1.8 min (577 irreducible k-points) on 4 vCPUs (AMD EPYC), summing to 4.6 min.", "BoltzTraP2, band interpolation and search for valleys (12 atoms, 24 bands, 577 irreducible k-points): 17 s on 4 vCPUs (Intel Xeon).", "Together these used 93 vCPU-minutes."]}}